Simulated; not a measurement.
{"material": "amorphous SiO₂/largely crystalline HfO₂ with an oxide layer of 75% Sr and 25% Nb", "family": "dipole layers between amorphous silica and largely crystalline hafnia", "design": {"dopant": "Nb", "codopant": "Sr", "share": 75}, "added_cations_1e14_per_cm2": {"Nb": 1.81, "Sr": 5.44}, "method": "Learned potentials made this structure. NEP89 quenched the two films, and PET-MAD relaxed them, and then, with every mass set to 25 u, melted the middle of the stack at 5000 K, held it at 3200 K for 4.5 ps, cooled it to 1400 K in 9 ps and then to 100 K, and relaxed it. r²SCAN at 500 eV (PAW, Γ point, dipole correction) then relaxed it for up to 12 steps, towards 0.12 eV/Å. Atoms tagged 0 stayed where the potentials put them, and those tagged 2 moved as one body. The undoped stacks' and crystalline oxides' values were calculated beforehand in the DFT code, with the same PAW files. A threshold shift is the vacuum step of a blank, which is the same stack with a layer of HfO₂, less this stack's.", "check_against_measurements": "This method missed its check: for six elements, differences between mean shifts were 0.32 V off, where 0.25 was allowed and predicting no change gives 0.44. That supports a large change's direction, and not its size. The other quantities are unchecked. No measured shift was compared for Nb. Measured with Sr alone, in other stacks: the most negative of five caps of unknown dose (Kirsch et al., Applied Physics Letters, 2008), whose shifts were 0.25 to 0.6 V in size (Sivasubramani et al., VLSI Symposium 2007).", "limits": "There is no silicon channel, gate metal or fixed charge, and the layer was put at the interface by hand. The potentials have no explicit long-range electrostatics. PET-MAD's energies favour large dipoles more than r²SCAN's do, so it probably exaggerates differences between layers. The slab's free faces can set its gap. The melt's height is fixed by an assumed volume for each oxide, which the added thickness mostly repeats.", "note": "This is one small glass. Its step scatters from glass to glass by 0.6 to 1.2 V, depending on the layer, so only the mean of many is a prediction. A state's shares are as the DFT code divides it among the atoms, and another division would give other shares.", "zero_of_the_shifts": "The blank only adds HfO₂ to HfO₂, which should shift nothing, yet its vacuum step lies 0.26 ± 0.05 V from that of the stack with no layer, for an unknown cause. So the zero of these shifts is unsure by about that much, and those from the blank were mostly more negative than the measured ones.", "threshold_shift_of_all_cells_V": {"mean": -0.974, "standard_error": 0.083, "cells": 128, "mean_from_the_stack_with_no_layer": -0.709}, "r2SCAN": {"vacuum_step_hafnia_less_silica_eV": -1.116, "slab_gap_eV": 3.632, "highest_filled_state_shares": {"Si": 0.0, "O": 0.95, "Hf": 0.05, "Sr": 0.0, "Nb": 0.0}, "lowest_empty_state_shares": {"Si": 0.01, "O": 0.37, "Hf": 0.03, "Sr": 0.09, "Nb": 0.49}, "threshold_shift_V": -0.357, "largest_force_left_eV_per_angstrom": 0.048, "dopants": {"Nb": {"effective_coordination_number": 4.89, "oxygen_bond_angstrom": 1.932, "share_of_its_oxygens_on_Si": 0.27, "share_of_its_oxygens_on_Hf": 0.45}, "Sr": {"effective_coordination_number": 5.06, "oxygen_bond_angstrom": 2.52, "share_of_its_oxygens_on_Si": 0.36, "share_of_its_oxygens_on_Hf": 0.56}}, "Si_O_Si_bridges": 45, "oxygens_on_one_Si": 7, "O_O_bonds": 0}, "structure_from_the_learned_potentials": {"cell_angstrom": [10.5, 10.5, 29.0], "elements": "Si Si O O O O O Si O O Si O O O Si O O O Si O O Si Si O O O O Si O O O O Si O Si O Si O Si O O O O O Si O Si Si Si O O Si Si O O O O O O Si O O O O O Si O Si Si O Si O O O O Hf O Hf Hf Hf O O O O O O Hf Hf Hf O O O Hf Hf Hf O O O O O Hf O O O O Hf Hf O O Hf O Hf O O O Hf Hf O O O Hf Hf O O Hf O Hf Hf O Hf O Hf O O O O O O O O O O O O Sr O O Nb O Sr O O Sr Nb Sr Sr O O O O O O Sr", "tags": "0001110101000000110010010001101100011110110111111000000001011011000101102221221221121121121221121121222211112222121212121211112221221111111122221111111111111111111", "positions_angstrom": [[7.484, 8.54, 6.102], [7.099, 0.85, 6.09], [1.597, 6.34, 5.76], [6.592, 1.796, 11.53], [5.879, 4.068, 11.924], [8.363, 10.262, 11.435], [4.735, 9.194, 8.768], [2.158, 10.366, 10.853], [6.748, 2.186, 5.224], [0.559, 10.434, 11.133], [2.865, 2.581, 6.227], [6.34, 3.605, 7.335], [8.898, 7.745, 6.149], [1.711, 3.65, 5.79], [1.023, 4.974, 6.401], [5.766, 0.5, 6.99], [3.328, 3.334, 13.461], [9.825, 2.166, 19.57], [5.43, 6.338, 5.865], [4.28, 2.982, 5.587], [7.672, 2.959, 9.62], [6.027, 9.98, 8.241], [9.657, 0.68, 7.921], [9.557, 3.021, 11.328], [5.428, 6.012, 7.48], [2.886, 7.628, 7.716], [1.308, 4.886, 8.003], [2.601, 4.089, 12.152], [1.069, 6.308, 10.356], [9.919, 5.189, 6.209], [6.678, 0.136, 9.532], [1.067, 3.782, 12.615], [6.574, 5.019, 8.117], [10.076, 2.051, 8.715], [5.82, 3.424, 5.794], [2.817, 3.596, 10.59], [6.842, 0.271, 11.125], [2.949, 5.655, 12.25], [0.198, 6.944, 11.588], [6.456, 7.503, 5.436], [2.728, 1.121, 10.027], [9.732, 4.63, 9.389], [7.07, 8.876, 7.65], [9.784, 5.701, 12.128], [6.271, 3.268, 10.541], [6.212, 4.906, 9.674], [9.983, 4.103, 12.463], [4.382, 9.776, 12.913], [9.664, 9.707, 10.637], [3.097, 2.569, 7.826], [2.08, 8.963, 5.63], [1.762, 10.338, 6.461], [2.645, 7.499, 6.112], [8.332, 1.097, 7.11], [2.472, 10.2, 7.904], [7.482, 9.965, 5.29], [10.321, 6.966, 8.16], [10.339, 0.203, 15.22], [4.007, 6.961, 5.422], [0.389, 5.7, 9.036], [2.531, 8.936, 10.13], [2.395, 1.121, 5.706], [9.516, 10.009, 9.047], [4.991, 2.582, 9.695], [0.201, 0.15, 6.79], [9.241, 6.435, 7.039], [7.943, 5.784, 7.73], [9.265, 3.112, 9.723], [3.154, 8.936, 8.638], [1.09, 7.576, 12.774], [3.404, 2.502, 9.471], [5.884, 4.93, 5.138], [5.802, 4.123, 21.846], [5.805, 7.623, 21.839], [8.33, 0.63, 22.04], [0.411, 7.685, 19.684], [8.327, 7.628, 22.037], [4.546, 0.623, 23.423], [8.19, 2.497, 18.449], [9.796, 4.126, 23.435], [3.076, 7.62, 22.03], [9.774, 5.831, 19.918], [8.709, 5.759, 16.257], [0.555, 0.636, 21.842], [9.554, 4.1, 18.065], [9.459, 7.588, 18.191], [4.547, 4.121, 23.429], [9.674, 4.02, 15.784], [2.972, 6.078, 18.529], [5.836, 2.375, 23.803], [1.034, 3.389, 15.666], [0.552, 4.123, 21.852], [9.796, 7.626, 23.424], [2.831, 4.342, 15.319], [0.383, 4.078, 19.746], [3.396, 2.369, 23.858], [7.879, 0.61, 17.812], [1.749, 4.29, 18.284], [0.588, 9.378, 23.786], [4.458, 2.698, 19.039], [1.964, 9.374, 22.319], [0.554, 7.622, 21.841], [3.08, 0.626, 22.033], [3.397, 9.371, 23.844], [1.745, 5.975, 20.205], [0.717, 0.608, 19.754], [5.712, 4.019, 19.748], [1.772, 2.435, 20.178], [8.646, 5.881, 23.857], [9.799, 0.627, 23.426], [5.807, 0.633, 21.844], [1.96, 2.373, 22.332], [4.173, 8.16, 13.009], [5.835, 9.374, 23.791], [4.491, 5.672, 19.823], [7.212, 5.876, 22.328], [2.829, 2.603, 18.027], [8.327, 4.126, 22.049], [6.911, 4.246, 18.068], [3.397, 5.876, 23.854], [5.729, 7.424, 19.723], [7.214, 9.378, 22.327], [8.289, 9.137, 16.297], [7.514, 0.71, 14.346], [8.117, 9.162, 18.399], [7.125, 2.583, 20.147], [4.545, 7.621, 23.418], [1.96, 5.87, 22.331], [8.649, 9.377, 23.855], [8.404, 5.828, 18.414], [0.586, 5.878, 23.803], [7.212, 2.377, 22.334], [1.559, 7.478, 18.001], [1.732, 9.328, 20.169], [4.282, 7.724, 18.337], [1.833, 0.843, 18.049], [7.05, 5.853, 20.156], [4.075, 5.968, 14.607], [6.901, 9.101, 20.02], [2.327, 8.503, 15.128], [8.648, 2.376, 23.862], [5.836, 5.875, 23.795], [0.588, 2.373, 23.805], [3.076, 4.122, 22.046], [2.977, 9.367, 17.313], [9.759, 8.123, 10.974], [9.793, 9.657, 19.447], [8.594, 0.462, 15.722], [3.807, 5.037, 17.007], [5.89, 6.14, 16.225], [9.208, 3.868, 13.857], [1.491, 5.9, 14.961], [10.357, 7.76, 15.834], [2.654, 7.124, 13.932], [5.741, 2.294, 13.703], [5.09, 6.254, 11.415], [5.688, 9.89, 11.898], [6.928, 7.344, 18.051], [2.938, 10.378, 12.275], [3.442, 2.496, 16.133], [4.452, 0.183, 14.218], [8.574, 2.448, 16.303], [2.018, 1.155, 14.415]]}, "structure_after_r2SCAN": {"cell_angstrom": [10.5, 10.5, 29.0], "elements": "Si Si O O O O O Si O O Si O O O Si O O O Si O O Si Si O O O O Si O O O O Si O Si O Si O Si O O O O O Si O Si Si Si O O Si Si O O O O O O Si O O O O O Si O Si Si O Si O O O O Hf O Hf Hf Hf O O O O O O Hf Hf Hf O O O Hf Hf Hf O O O O O Hf O O O O Hf Hf O O Hf O Hf O O O Hf Hf O O O Hf Hf O O Hf O Hf Hf O Hf O Hf O O O O O O O O O O O O Sr O O Nb O Sr O O Sr Nb Sr Sr O O O O O O Sr", "tags": "0001110101000000110010010001101100011110110111111000000001011011000101102221221221121121121221121121222211112222121212121211112221221111111122221111111111111111111", "positions_angstrom": [[7.484, 8.54, 6.102], [7.099, 0.85, 6.09], [1.597, 6.34, 5.76], [6.63, 1.758, 11.518], [6.144, 4.047, 11.969], [8.48, 10.311, 11.416], [4.735, 9.194, 8.768], [2.273, 10.378, 10.867], [6.748, 2.186, 5.224], [0.679, 10.47, 11.167], [2.865, 2.581, 6.227], [6.34, 3.605, 7.335], [8.898, 7.745, 6.149], [1.711, 3.65, 5.79], [1.023, 4.974, 6.401], [5.766, 0.5, 6.99], [3.521, 3.356, 13.264], [10.748, 2.02, 19.283], [5.43, 6.338, 5.865], [4.28, 2.982, 5.587], [7.734, 2.926, 9.638], [6.027, 9.98, 8.241], [9.657, 0.68, 7.921], [9.706, 3.003, 11.288], [5.428, 6.012, 7.48], [2.886, 7.628, 7.716], [1.308, 4.886, 8.003], [2.765, 4.154, 12.016], [1.096, 6.295, 10.35], [9.919, 5.189, 6.209], [6.741, 0.12, 9.505], [1.216, 4.039, 12.47], [6.574, 5.019, 8.117], [10.076, 2.051, 8.715], [5.82, 3.424, 5.794], [2.853, 3.622, 10.47], [6.951, 0.262, 11.091], [3.213, 5.702, 12.042], [0.25, 6.917, 11.6], [6.456, 7.503, 5.436], [2.838, 1.116, 10.026], [9.728, 4.649, 9.377], [7.07, 8.876, 7.65], [9.724, 5.714, 12.055], [6.355, 3.236, 10.559], [6.263, 4.871, 9.674], [10.113, 4.136, 12.372], [4.557, 9.695, 12.855], [9.793, 9.746, 10.655], [3.097, 2.569, 7.826], [2.08, 8.963, 5.63], [1.762, 10.338, 6.461], [2.645, 7.499, 6.112], [8.332, 1.097, 7.11], [2.472, 10.2, 7.904], [7.482, 9.965, 5.29], [10.321, 6.966, 8.16], [10.683, -0.008, 14.845], [4.007, 6.961, 5.422], [0.399, 5.704, 9.034], [2.549, 8.937, 10.133], [2.395, 1.121, 5.706], [9.602, 10.01, 9.061], [5.057, 2.583, 9.707], [0.201, 0.15, 6.79], [9.241, 6.435, 7.039], [7.943, 5.784, 7.73], [9.316, 3.118, 9.713], [3.154, 8.936, 8.638], [1.168, 7.38, 12.838], [3.475, 2.504, 9.44], [5.884, 4.93, 5.138], [6.704, 3.932, 21.573], [6.707, 7.433, 21.566], [9.232, 0.439, 21.767], [1.271, 7.544, 19.391], [9.229, 7.437, 21.764], [5.448, 0.432, 23.15], [9.072, 2.339, 18.238], [10.698, 3.935, 23.162], [3.978, 7.429, 21.757], [10.659, 5.686, 19.644], [9.344, 5.668, 16.044], [1.457, 0.445, 21.569], [10.409, 3.986, 17.8], [10.27, 7.458, 17.917], [5.449, 3.93, 23.156], [10.32, 3.924, 15.595], [3.851, 5.951, 18.267], [6.738, 2.184, 23.53], [1.618, 3.178, 15.412], [1.454, 3.932, 21.579], [10.698, 7.436, 23.151], [3.376, 4.267, 15.214], [1.291, 3.962, 19.449], [4.298, 2.178, 23.585], [8.656, 0.463, 17.64], [2.649, 4.1, 17.921], [1.49, 9.187, 23.513], [5.384, 2.52, 18.714], [2.866, 9.183, 22.046], [1.456, 7.431, 21.569], [3.982, 0.435, 21.76], [4.299, 9.18, 23.571], [2.623, 5.731, 19.924], [1.6, 0.411, 19.475], [6.593, 3.848, 19.49], [2.695, 2.257, 19.858], [9.548, 5.69, 23.584], [10.701, 0.436, 23.154], [6.709, 0.442, 21.571], [2.862, 2.182, 22.059], [4.359, 8.091, 12.815], [6.738, 9.183, 23.518], [5.369, 5.497, 19.54], [8.114, 5.685, 22.056], [3.69, 2.37, 17.843], [9.23, 3.936, 21.776], [7.778, 4.067, 17.84], [4.3, 5.685, 23.582], [6.558, 7.253, 19.48], [8.117, 9.187, 22.054], [8.732, 9.001, 16.085], [7.743, 0.687, 14.342], [8.915, 9.006, 18.171], [8.003, 2.412, 19.909], [5.447, 7.43, 23.146], [2.862, 5.68, 22.058], [9.551, 9.186, 23.582], [9.221, 5.693, 18.186], [1.488, 5.687, 23.53], [8.114, 2.186, 22.061], [2.43, 7.326, 17.78], [2.592, 9.155, 19.924], [5.107, 7.626, 18.125], [2.704, 0.604, 17.732], [7.92, 5.682, 19.908], [4.499, 5.905, 14.323], [7.766, 8.918, 19.794], [2.655, 8.394, 14.893], [9.55, 2.185, 23.59], [6.738, 5.684, 23.522], [1.49, 2.182, 23.533], [3.978, 3.931, 21.773], [3.849, 9.169, 16.83], [9.873, 8.168, 11.038], [10.663, 9.519, 19.138], [9.02, 0.35, 15.528], [4.666, 5.031, 16.691], [6.704, 6.044, 15.915], [9.475, 3.799, 13.799], [1.946, 5.738, 14.924], [10.782, 7.727, 15.418], [2.968, 6.961, 13.75], [5.941, 2.216, 13.769], [5.498, 6.251, 11.505], [5.866, 9.83, 11.874], [7.722, 7.166, 17.82], [3.137, 10.368, 12.249], [4.159, 2.457, 15.88], [4.679, -0.035, 14.247], [9.305, 2.295, 16.118], [2.336, 1.062, 14.412]]}, "run_times": ["melt and quench of 2 cells with the learned potential PET-MAD, 64 runs (163 atoms): 3,030 to 8,620 s each on 4 vCPUs (AMD EPYC, Intel Xeon).", "r²SCAN relaxation, 128 runs (163 atoms): 146 to 1,236 s each on 16 vCPUs (AMD EPYC, Intel Xeon).", "HSE06 single point, 4 runs (163 atoms): 432 to 804 s each on 16 vCPUs (AMD EPYC)."]}